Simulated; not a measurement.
{"series": "Sb in the voids of amorphous alloys that are about half Co", "what_changes": "the other metal", "about": "These values are gathered from the members' own records, and the series may have further members that aren't given here. A pair of members is compared in the methods that have both. The methods disagree on it if two put it in opposite orders, each by more than any stated margin, and it's otherwise too close to tell if one is within that margin. Signs are counted likewise. A percentage is null where the mean size is within the margin. Agreement between methods doesn't show that they're right.", "quantities": [{"quantity": "the mean solution energy of an extra atom that was put into a void, against its element, in eV", "methods_and_checks": ["Plane-wave PAW DFT, on paths that a learned potential proposed, in cells of 100 to 120 atoms that learned potentials quenched. The other methods are single points on them, and PBEsol's and RPBE's are scaled to their own volumes. This missed its check. In 16 scored cases in glasses of metals alone, the main method's mean barrier was on average 48% from the measured activation energy of diffusion (Hahn et al., 1987; Dörner and Mehrer, 1991; Sharma et al., 1994; Faupel et al., 2003; Rigoni et al., 2024), and too low in all, where our mark was 20%. So these single hops' barriers and rates shouldn't be taken for those of long-range diffusion. Changes between guests in one glass were off by a mean of 0.18 eV, or 65% of their measured size, and 8 of the 8 over 0.3 eV had the right sign. Ag's mean barrier in CuZr was 32% over a doubtful measurement that we had set aside beforehand. No solution energy was checked. Sites differ, so in nitrides and carbides a case's mean solution energy has a standard error of about 0.24 eV (34% of its typical size), and its mean barrier one of 0.23 eV (18%). In other hosts those are 0.16 eV (26%) and 0.18 eV (16%)."], "members": [{"member": "amorphous Co₅₀Ti₅₀"}, {"member": "amorphous Co₅₀Zr₅₀"}, {"member": "amorphous Co₅₀Ta₅₀"}, {"member": "amorphous Co₅₅W₄₅"}]}, {"quantity": "the mean barrier of the lowest single hop that was found from where it came to rest, in eV", "methods_and_checks": ["Plane-wave PAW DFT, on paths that a learned potential proposed, in cells of 100 to 120 atoms that learned potentials quenched. The other methods are single points on them, and PBEsol's and RPBE's are scaled to their own volumes. This missed its check. In 16 scored cases in glasses of metals alone, the main method's mean barrier was on average 48% from the measured activation energy of diffusion (Hahn et al., 1987; Dörner and Mehrer, 1991; Sharma et al., 1994; Faupel et al., 2003; Rigoni et al., 2024), and too low in all, where our mark was 20%. So these single hops' barriers and rates shouldn't be taken for those of long-range diffusion. Changes between guests in one glass were off by a mean of 0.18 eV, or 65% of their measured size, and 8 of the 8 over 0.3 eV had the right sign. Ag's mean barrier in CuZr was 32% over a doubtful measurement that we had set aside beforehand. No solution energy was checked. Sites differ, so in nitrides and carbides a case's mean solution energy has a standard error of about 0.24 eV (34% of its typical size), and its mean barrier one of 0.23 eV (18%). In other hosts those are 0.16 eV (26%) and 0.18 eV (16%)."]}, {"quantity": "the mean energy at that hop's top, against the guest's element, in eV", "methods_and_checks": ["Plane-wave PAW DFT, on paths that a learned potential proposed, in cells of 100 to 120 atoms that learned potentials quenched. The other methods are single points on them, and PBEsol's and RPBE's are scaled to their own volumes. This missed its check. In 16 scored cases in glasses of metals alone, the main method's mean barrier was on average 48% from the measured activation energy of diffusion (Hahn et al., 1987; Dörner and Mehrer, 1991; Sharma et al., 1994; Faupel et al., 2003; Rigoni et al., 2024), and too low in all, where our mark was 20%. So these single hops' barriers and rates shouldn't be taken for those of long-range diffusion. Changes between guests in one glass were off by a mean of 0.18 eV, or 65% of their measured size, and 8 of the 8 over 0.3 eV had the right sign. Ag's mean barrier in CuZr was 32% over a doubtful measurement that we had set aside beforehand. No solution energy was checked. Sites differ, so in nitrides and carbides a case's mean solution energy has a standard error of about 0.24 eV (34% of its typical size), and its mean barrier one of 0.23 eV (18%). In other hosts those are 0.16 eV (26%) and 0.18 eV (16%)."]}]}